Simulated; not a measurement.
{"formula": "BaBi2F12", "space_group": "P1", "property": "Pockels effect", "method": {"name": "r²SCAN perturbation theory for χ⁽²⁾, the Raman tensors and the Born charges, and r²SCAN+rVV10 finite displacements for the vibrations at Γ, in a clamped cell at 0 K and at low optical frequency", "program": "The DFT code, with our own scripts for combining those by Veithen, Gonze and Ghosez's formula", "known_error": "In our tests on ten bulk crystals with gaps over 1.5 eV in r²SCAN, a main entry was typically 16% from the measured one and 0.6 to 1.3 times it, but three or four times off against films of AlN and GaN, and other entries were rougher."}, "notes": ["r is in Voigt's notation, with x along a and y in the plane of a and b. Symmetry gives the entries that aren't listed, and all change sign in the inverted crystal.", "Each largest value is over all polarisations of the light and directions of the field. The field's sense, which isn't given, is the one that makes r positive, and its parts' signs follow that.", "A field E changes the refractive index n by −n³rE/2.", "The electrons' and the ions' parts are given for the six largest entries only.", "Where a cation has a lone pair, as Pb, Bi and Sn can, r²SCAN can greatly overstate the polar distortion, as it did in PbTiO₃ and Sn₂P₂S₆.", "The tests that give the known error had no compound of Bi.", "The values leave out spin–orbit coupling.", "The remaining notes are on the crystal's structure and ground state.", "The gap of a halide in r²SCAN+rVV10 is typically 25 to 35% too narrow, by our tests."], "caution": "The crystal's structure or ground state is in some doubt; see the notes after the results.", "values": {"largest_r_pm_per_V": 7.0, "largest_n3r_pm_per_V": 25.9, "largest_n3r_over_the_permittivity_along_the_field_pm_per_V": 3.08, "of_the_largest_r": {"light_polarised": "at θ = 59° from z and φ = −157° from x", "field": "at θ = 44° from z and φ = −147° from x", "electrons_part_pm_per_V": 0.75, "ions_part_pm_per_V": 6.24, "clamped_permittivity_along_the_field": 8.83, "vibrations_that_give_most": [{"frequency_cm-1": 83, "part_pm_per_V": 1.69, "kinetic_energy": "69% on F and 27% on Ba"}, {"frequency_cm-1": 54, "part_pm_per_V": 1.19, "kinetic_energy": "51% on Bi, 36% on F and 12% on Ba"}]}, "of_the_largest_n3r_over_the_permittivity": {"light_polarised": "at θ = 61° from z and φ = −157° from x", "field": "at θ = 68° from z and φ = −149° from x", "refractive_index": 1.546, "r_pm_per_V": 6.4, "electrons_part_pm_per_V": 0.7, "ions_part_pm_per_V": 5.71, "clamped_permittivity_along_the_field": 7.67, "vibrations_that_give_most": [{"frequency_cm-1": 83, "part_pm_per_V": 1.44, "kinetic_energy": "69% on F and 27% on Ba"}, {"frequency_cm-1": 75, "part_pm_per_V": 0.86, "kinetic_energy": "41% on Ba, 38% on F and 21% on Bi"}]}, "r_pm_per_V": {"r33": -4.36, "r13": -3.73, "r23": -3.09, "r12": 2.57, "r11": 2.39, "r51": -1.81, "r61": 1.54, "r42": -1.01, "r53": 1.0, "r22": -0.88, "r21": 0.86, "r63": -0.84, "r32": 0.8, "r31": 0.73, "r62": 0.62, "r52": -0.29, "r43": -0.07, "r41": 0.02}, "electrons_parts_pm_per_V": {"r33": -0.75, "r13": -0.46, "r23": -0.55, "r12": -0.02, "r11": 0.23, "r51": -0.44}, "ions_parts_pm_per_V": {"r33": -3.62, "r13": -3.28, "r23": -2.53, "r12": 2.58, "r11": 2.16, "r51": -1.37}, "refractive_indices_for_light_polarised": {"at θ = 80° from z and φ = −175° from x": 1.541, "at θ = 85° from z and φ = 94° from x": 1.559, "at θ = 11° from z and φ = −25° from x": 1.569}}, "structure": {"cell": {"a": 5.146, "b": 5.701, "c": 9.095, "alpha": 96.28, "beta": 106.34, "gamma": 111.84}, "sites": [["Ba", "1a", 0, 0, 0], ["Bi", "1a", 0.1067, 0.4626, 0.6428], ["Bi", "1a", 0.4052, 0.6824, 0.2594], ["F", "1a", 0.0565, 0.5324, 0.0448], ["F", "1a", -0.0374, 0.7095, 0.7344], ["F", "1a", 0.1571, 0.3484, 0.299], ["F", "1a", 0.1838, 0.8957, 0.2893], ["F", "1a", 0.3108, 0.242, 0.6054], ["F", "1a", 0.3335, 0.7332, 0.5474], ["F", "1a", 0.4583, 0.6444, 0.8506], ["F", "1a", 0.5497, 0.4571, 0.1471], ["F", "1a", 0.5759, -0.0472, 0.1396], ["F", "1a", 0.7801, 0.8366, 0.4402], ["F", "1a", 0.7436, 0.3163, 0.4512], ["F", "1a", 0.9037, 0.206, 0.7565]], "relaxed_in": "r²SCAN+rVV10", "starting_structure": "a guess, made by putting other elements into another crystal's structure, and relaxing or resizing it with learned potentials"}, "ground_state": {"method": "r²SCAN+rVV10", "program": "dft", "energy_above_hull_meV_per_atom": 38, "magnetic_order": "none"}, "notes_on_the_results": {"notes": ["The electrons' response keeps r²SCAN's own gap, which is about 3.2 eV on its k-mesh, though a mesh can miss the band edges. The cell is clamped, as above its acoustic resonances, so the part that a piezoelectric strain adds is left out.", "The product n³r is largest for about the same light and field as r.", "The remaining notes are on the crystal's structure and ground state.", "The crystal's relaxation moved far from the starting structure.", "The crystal lies 38 meV per atom above another structure of this formula, one built by analogy with a form of AgBi₂F₁₂, in space group P-1."]}, "run_times": {"this_property": ["r²SCAN DFPT Raman tensors and χ⁽²⁾ with their ground state (15 atoms, 18 k-points, 48-point k-mesh for the density and further k-points of its own for the field's response): 3.6 min on 16 vCPUs (Intel Xeon).", "r²SCAN+rVV10 finite-difference Γ-point phonons with their ground state (15 atoms, 48 k-points): 8.3 min on 16 vCPUs (Intel Xeon).", "r²SCAN DFPT permittivity and Born charges with their ground state (15 atoms, 48 k-points, further k-points of its own for the field's response): 43 s on 16 vCPUs (Intel Xeon).", "Together these used 3.4 vCPU-hours."]}}